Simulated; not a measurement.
{"formula": "MnV4S8", "space_group": "C2/m", "property": "altermagnetism and spin splitting", "method": {"name": "r²SCAN", "program": "dft", "known_error": "Its classing of a given order agreed with a second analysis for all 137 antiferromagnets in our tests, so it is as sure as the calculated order and structure."}, "notes": ["The remaining notes are on the crystal's structure and ground state.", "r²SCAN can choose the wrong magnetic order, or give one to a crystal that really has none."], "caution": "The crystal's structure or ground state is in some doubt; see the notes after the results.", "values": {"is_altermagnet": false, "largest_spin_moment_within_a_sphere_μB": 4.09}, "structure": {"cell": {"a": 11.725, "b": 6.782, "c": 8.154, "beta": 134.43}, "sites": [["Mn", "2a", 0, 0, 0], ["V", "4h", 0, 0.2792, 0.5], ["V", "4i", 0.2751, 0, 0.0394], ["S", "4i", 0.0107, 0, 0.3178], ["S", "4i", 0.4487, 0, 0.6604], ["S", "8j", 0.2174, 0.2514, 0.1724]], "relaxed_in": "r²SCAN", "starting_structure": "a calculated one from the Alexandria database"}, "ground_state": {"method": "r²SCAN", "program": "dft", "energy_above_hull_meV_per_atom": 6, "magnetic_order": "antiferromagnetic"}, "notes_on_the_results": {"notes": ["In the calculated order, spins are opposed in half of the Mn–V2 pairs at 3.01 Å and in none of the V1–V2 pairs at 3.07 Å. An element's sites are numbered as they come in the structure. The real crystal's pattern can be another.", "It isn't an altermagnet, since a translation takes one spin's atoms to the other's, which makes the two spins' bands the same at every k-point. None of the orders that were searched is one.", "The remaining notes are on the crystal's structure and ground state.", "The crystal lies 6 meV per atom above another structure of this formula, one built by analogy in space group P-1.", "In its magnetic order, a distortion shifts atoms by up to 0.04 Å, which is averaged out in the structure that is given.", "Calculated moments can open a gap as narrow as this crystal's in one that is really a metal, as r²SCAN's do in TaSe₂, though a real gap may also be wider."]}}